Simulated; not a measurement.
{"material": "amorphous SiO₂/largely crystalline HfO₂ with an oxide layer of 75% V and 25% Ti", "family": "dipole layers between amorphous silica and largely crystalline hafnia", "design": {"dopant": "V", "codopant": "Ti", "share": 25}, "added_cations_1e14_per_cm2": {"Ti": 1.81, "V": 5.44}, "method": "Learned potentials made this structure. NEP89 quenched the two films, and PET-MAD relaxed them, and then, with every mass set to 25 u, melted the middle of the stack at 5000 K, held it at 3200 K for 4.5 ps, cooled it to 1400 K in 9 ps and then to 100 K, and relaxed it. r²SCAN at 500 eV (PAW, Γ point, dipole correction) then relaxed it for up to 12 steps, towards 0.12 eV/Å. Atoms tagged 0 stayed where the potentials put them, and those tagged 2 moved as one body. The undoped stacks' and crystalline oxides' values were calculated beforehand in the DFT code, with the same PAW files. A threshold shift is the vacuum step of a blank, which is the same stack with a layer of HfO₂, less this stack's.", "check_against_measurements": "This method missed its check: for six elements, differences between mean shifts were 0.32 V off, where 0.25 was allowed and predicting no change gives 0.44. That supports a large change's direction, and not its size. The other quantities are unchecked. Measured with Ti alone, in other stacks: about +0.25 V for 1 nm of its oxide (Maeng et al., Applied Physics Letters 96, 082905, 2010). No measured shift was compared for V.", "limits": "There is no silicon channel, gate metal or fixed charge, and the layer was put at the interface by hand. The potentials have no explicit long-range electrostatics. PET-MAD's energies favour large dipoles more than r²SCAN's do, so it probably exaggerates differences between layers. The slab's free faces can set its gap. The melt's height is fixed by an assumed volume for each oxide, which the added thickness mostly repeats.", "note": "This is one small glass. Its step scatters from glass to glass by 0.6 to 1.2 V, depending on the layer, so only the mean of many is a prediction. A state's shares are as the DFT code divides it among the atoms, and another division would give other shares.", "zero_of_the_shifts": "The blank only adds HfO₂ to HfO₂, which should shift nothing, yet its vacuum step lies 0.26 ± 0.05 V from that of the stack with no layer, for an unknown cause. So the zero of these shifts is unsure by about that much, and those from the blank were mostly more negative than the measured ones. This layer's mean shift is negative from the blank and positive from the stack with no layer, so the calculation doesn't show which way it moves a threshold.", "threshold_shift_of_all_cells_V": {"mean": -0.222, "standard_error": 0.061, "cells": 125, "mean_from_the_stack_with_no_layer": 0.061}, "r2SCAN": {"vacuum_step_hafnia_less_silica_eV": 0.075, "slab_gap_eV": 0.859, "highest_filled_state_shares": {"O": 0.95, "Si": 0.0, "Hf": 0.05, "V": 0.0, "Ti": 0.0}, "lowest_empty_state_shares": {"O": 0.25, "Si": 0.02, "Hf": 0.0, "V": 0.73, "Ti": 0.0}, "threshold_shift_V": -1.646, "largest_force_left_eV_per_angstrom": 0.083, "dopants": {"Ti": {"effective_coordination_number": 4.18, "oxygen_bond_angstrom": 1.88, "share_of_its_oxygens_on_Si": 0.14, "share_of_its_oxygens_on_Hf": 0.57}, "V": {"effective_coordination_number": 3.71, "oxygen_bond_angstrom": 1.712, "share_of_its_oxygens_on_Si": 0.5, "share_of_its_oxygens_on_Hf": 0.18}}, "Si_O_Si_bridges": 41, "oxygens_on_one_Si": 14, "O_O_bonds": 0}, "structure_from_the_learned_potentials": {"cell_angstrom": [10.5, 10.5, 30.0], "elements": "O Si Si O O Si Si O O Si O O O O O O Si Si O O O O O Si O O O O O Si O O Si Si Si O O O O O Si O Si O O Si O Si O O O O O O Si Si Si O Si O Si O O O O O Si Si Si O O O O O O O Hf O O Hf Hf O Hf O Hf O O Hf O O O Hf O O Hf O Hf O O Hf O O O O Hf O O O Hf Hf O O O Hf O Hf O Hf O O O Hf O Hf O Hf O O O Hf O O Hf O O Hf O Hf O O O Hf O O O O V O O Ti O O O V O V O Ti V O V O O O O O O O O O V", "tags": "011101101001001000001100111100000101100011010011010001100011010011011000122121121211212112122221111211222212211222212111211221121211122122112122111111111111111111111111111", "positions_angstrom": [[3.617, 1.126, 7.536], [0.416, 0.925, 11.575], [7.471, 0.5, 12.094], [5.939, 3.99, 12.837], [2.63, 7.328, 5.709], [2.885, 4.312, 13.016], [3.308, 0.962, 11.437], [6.095, 4.151, 5.946], [6.496, 5.635, 16.377], [1.507, 3.139, 6.332], [9.418, 0.23, 6.163], [1.67, 8.104, 10.117], [2.141, 4.634, 6.093], [0.182, 6.115, 6.155], [6.052, 3.158, 10.374], [10.441, 2.784, 6.0], [6.279, 2.517, 6.137], [1.749, 6.162, 6.485], [7.219, 9.412, 7.015], [8.988, 1.961, 8.086], [3.753, 9.936, 11.651], [8.514, 10.314, 13.13], [2.459, 2.173, 5.435], [8.832, 9.543, 7.116], [3.735, 4.4, 11.575], [2.176, 8.156, 14.935], [9.51, 7.557, 10.932], [0.94, 7.388, 12.595], [9.32, 8.074, 6.72], [2.61, 7.685, 8.805], [4.846, 8.746, 6.476], [6.202, 2.205, 7.735], [6.778, 5.261, 6.937], [0.471, 8.226, 11.233], [9.443, 6.507, 7.091], [0.159, 1.239, 9.994], [6.356, 9.905, 11.684], [1.699, 2.822, 7.927], [9.465, 6.393, 8.723], [7.808, 2.2, 5.685], [5.732, 6.802, 17.208], [5.024, 7.659, 11.456], [3.26, 8.761, 6.252], [6.132, 0.309, 15.553], [5.09, 1.649, 5.42], [9.194, 1.832, 6.461], [3.044, 1.448, 9.934], [5.056, 9.107, 12.213], [9.324, 9.931, 8.614], [7.055, 6.466, 10.264], [3.969, 6.852, 9.118], [2.619, 8.9, 7.73], [6.53, 4.688, 8.436], [0.255, 9.79, 11.657], [5.035, 3.438, 11.572], [3.077, 2.262, 8.563], [6.088, 8.315, 7.382], [6.265, 6.781, 6.892], [8.741, 6.303, 10.19], [1.898, 1.241, 12.15], [3.602, 1.123, 5.905], [4.494, 1.935, 11.986], [8.343, 5.433, 6.592], [1.749, 6.509, 8.093], [8.139, 0.905, 10.613], [9.659, 8.412, 14.782], [5.746, 3.326, 8.814], [9.21, 0.904, 9.334], [5.508, 7.186, 9.989], [5.972, 8.356, 9.015], [3.092, 10.142, 5.402], [4.138, 3.494, 8.663], [6.774, 2.881, 21.07], [0.326, 8.005, 22.574], [0.375, 9.756, 24.529], [4.174, 6.53, 17.591], [1.741, 9.754, 23.054], [5.041, 8.97, 13.811], [3.47, 4.029, 19.318], [6.989, 2.748, 23.073], [0.464, 8.19, 20.227], [5.578, 1.003, 22.584], [5.59, 1.484, 17.465], [1.177, 4.816, 18.518], [9.581, 4.499, 24.165], [1.523, 9.806, 20.957], [8.433, 9.752, 24.594], [0.317, 4.638, 20.438], [5.747, 8.128, 16.194], [8.101, 4.498, 22.786], [8.962, 0.099, 16.135], [6.989, 6.249, 23.072], [3.176, 9.753, 24.588], [8.435, 6.252, 24.594], [1.74, 2.754, 23.051], [6.84, 9.553, 20.99], [5.717, 7.883, 20.446], [6.958, 6.259, 21.005], [3.82, 2.314, 17.12], [6.993, 9.75, 23.068], [7.535, 2.411, 17.455], [1.908, 7.931, 18.824], [5.619, 2.748, 24.545], [5.574, 4.497, 22.586], [1.739, 6.255, 23.054], [2.855, 8.005, 22.77], [9.705, 6.694, 19.984], [8.104, 8.0, 22.781], [9.579, 8.001, 24.164], [5.325, 4.076, 20.258], [9.004, 4.167, 20.135], [5.575, 7.994, 22.586], [8.434, 2.748, 24.598], [9.582, 1.001, 24.163], [5.62, 6.246, 24.545], [2.21, 2.813, 18.141], [0.324, 4.503, 22.573], [6.822, 0.973, 20.37], [2.884, 5.784, 13.747], [6.56, 7.262, 18.575], [0.377, 2.754, 24.53], [2.941, 6.049, 19.118], [8.822, 1.222, 20.111], [4.322, 4.502, 24.166], [5.619, 9.75, 24.535], [2.932, 9.727, 18.642], [4.402, 10.107, 17.231], [2.858, 1.002, 22.768], [1.633, 6.266, 20.862], [4.323, 8.001, 24.166], [5.271, 1.953, 19.384], [6.739, 1.604, 13.083], [0.432, 0.992, 20.306], [2.854, 4.506, 22.77], [0.375, 6.252, 24.531], [8.927, 0.87, 18.044], [0.329, 1.008, 22.572], [4.324, 1.001, 24.165], [1.685, 10.011, 16.861], [1.225, 2.847, 20.824], [8.106, 1.0, 22.778], [8.049, 5.723, 19.415], [3.177, 2.753, 24.581], [3.177, 6.255, 24.586], [0.6, 0.152, 14.379], [3.418, 0.049, 14.881], [10.069, 3.907, 12.179], [0.113, 1.95, 18.391], [6.114, 3.06, 15.411], [0.003, 4.577, 16.519], [3.736, 3.286, 13.975], [6.993, 0.206, 18.477], [9.264, 4.468, 13.38], [5.54, 2.694, 13.937], [1.332, 4.106, 12.561], [5.057, 9.582, 15.562], [4.275, 9.045, 19.848], [7.625, 4.179, 16.769], [9.434, 9.981, 14.624], [8.944, 5.232, 17.601], [1.92, 9.919, 15.243], [9.087, 3.744, 15.744], [4.482, 6.142, 20.37], [10.158, 9.764, 19.187], [2.305, 1.012, 19.181], [9.312, 4.876, 10.827], [0.569, 5.922, 15.202], [1.278, 3.391, 16.387], [6.488, 4.503, 18.754], [9.97, 2.088, 12.278], [1.525, 6.8, 14.13]]}, "structure_after_r2SCAN": {"cell_angstrom": [10.5, 10.5, 30.0], "elements": "O Si Si O O Si Si O O Si O O O O O O Si Si O O O O O Si O O O O O Si O O Si Si Si O O O O O Si O Si O O Si O Si O O O O O O Si Si Si O Si O Si O O O O O Si Si Si O O O O O O O Hf O O Hf Hf O Hf O Hf O O Hf O O O Hf O O Hf O Hf O O Hf O O O O Hf O O O Hf Hf O O O Hf O Hf O Hf O O O Hf O Hf O Hf O O O Hf O O Hf O O Hf O Hf O O O Hf O O O O V O O Ti O O O V O V O Ti V O V O O O O O O O O O V", "tags": "011101101001001000001100111100000101100011010011010001100011010011011000122121121211212112122221111211222212211222212111211221121211122122112122111111111111111111111111111", "positions_angstrom": [[3.617, 1.126, 7.536], [0.414, 0.933, 11.577], [7.452, 0.5, 12.064], [5.943, 3.97, 12.823], [2.63, 7.328, 5.709], [2.907, 4.326, 12.989], [3.297, 0.959, 11.419], [6.095, 4.151, 5.946], [6.555, 5.733, 16.26], [1.507, 3.139, 6.332], [9.418, 0.23, 6.163], [1.66, 8.12, 10.093], [2.141, 4.634, 6.093], [0.182, 6.115, 6.155], [6.064, 3.151, 10.365], [10.441, 2.784, 6.0], [6.279, 2.517, 6.137], [1.749, 6.162, 6.485], [7.219, 9.412, 7.015], [8.988, 1.961, 8.086], [3.738, 9.93, 11.599], [8.515, 10.298, 13.061], [2.459, 2.173, 5.435], [8.832, 9.543, 7.116], [3.759, 4.405, 11.548], [2.217, 8.196, 14.869], [9.5, 7.591, 10.905], [0.959, 7.381, 12.539], [9.32, 8.074, 6.72], [2.61, 7.685, 8.805], [4.846, 8.746, 6.476], [6.202, 2.205, 7.735], [6.778, 5.261, 6.937], [0.466, 8.24, 11.212], [9.443, 6.507, 7.091], [0.154, 1.241, 9.993], [6.338, 9.918, 11.624], [1.699, 2.822, 7.927], [9.465, 6.393, 8.723], [7.808, 2.2, 5.685], [5.822, 6.918, 17.1], [5.023, 7.664, 11.452], [3.26, 8.761, 6.252], [6.105, 0.461, 15.45], [5.09, 1.649, 5.42], [9.194, 1.832, 6.461], [3.016, 1.445, 9.92], [5.046, 9.126, 12.187], [9.324, 9.931, 8.614], [7.052, 6.464, 10.258], [3.969, 6.852, 9.118], [2.619, 8.9, 7.73], [6.53, 4.688, 8.436], [0.261, 9.797, 11.643], [5.042, 3.423, 11.56], [3.077, 2.262, 8.563], [6.088, 8.315, 7.382], [6.265, 6.781, 6.892], [8.738, 6.321, 10.192], [1.897, 1.246, 12.142], [3.602, 1.123, 5.905], [4.493, 1.921, 11.945], [8.343, 5.433, 6.592], [1.749, 6.509, 8.093], [8.126, 0.93, 10.59], [9.695, 8.413, 14.713], [5.746, 3.326, 8.814], [9.207, 0.904, 9.336], [5.51, 7.19, 9.994], [5.972, 8.356, 9.015], [3.092, 10.142, 5.402], [4.138, 3.494, 8.663], [6.879, 2.99, 20.939], [0.421, 8.099, 22.449], [0.47, 9.85, 24.404], [4.262, 6.66, 17.474], [1.836, 9.848, 22.929], [5.033, 9.021, 13.776], [3.57, 4.135, 19.193], [7.085, 2.841, 22.948], [0.548, 8.258, 20.158], [5.673, 1.096, 22.459], [5.644, 1.573, 17.411], [1.246, 4.898, 18.403], [9.676, 4.592, 24.04], [1.653, 9.892, 20.798], [8.528, 9.846, 24.469], [0.393, 4.728, 20.338], [5.878, 8.267, 16.114], [8.196, 4.591, 22.661], [8.95, 0.076, 16.07], [7.085, 6.342, 22.947], [3.271, 9.846, 24.464], [8.53, 6.346, 24.469], [1.836, 2.847, 22.926], [6.934, 9.64, 20.864], [5.808, 7.988, 20.338], [7.022, 6.327, 20.875], [3.89, 2.401, 17.017], [7.088, 9.843, 22.943], [7.574, 2.486, 17.35], [1.966, 7.992, 18.72], [5.715, 2.842, 24.42], [5.669, 4.591, 22.461], [1.834, 6.348, 22.929], [2.951, 8.099, 22.645], [9.784, 6.778, 19.916], [8.199, 8.093, 22.656], [9.675, 8.094, 24.039], [5.429, 4.192, 20.154], [9.095, 4.251, 19.97], [5.67, 8.087, 22.46], [8.529, 2.841, 24.473], [9.677, 1.095, 24.038], [5.715, 6.34, 24.42], [2.292, 2.906, 18.054], [0.419, 4.597, 22.448], [6.893, 1.073, 20.288], [2.933, 5.81, 13.696], [6.664, 7.353, 18.46], [0.472, 2.848, 24.405], [3.028, 6.139, 19.006], [8.895, 1.301, 19.994], [4.418, 4.596, 24.041], [5.714, 9.844, 24.41], [2.94, 9.792, 18.608], [4.411, 10.172, 17.15], [2.953, 1.096, 22.643], [1.727, 6.358, 20.74], [4.418, 8.095, 24.041], [5.334, 2.06, 19.308], [6.741, 1.606, 13.056], [0.504, 1.079, 20.197], [2.949, 4.6, 22.645], [0.471, 6.346, 24.406], [8.981, 0.938, 17.958], [0.424, 1.101, 22.447], [4.419, 1.094, 24.04], [1.7, 10.046, 16.8], [1.306, 2.938, 20.676], [8.202, 1.094, 22.653], [8.147, 5.834, 19.311], [3.272, 2.847, 24.456], [3.272, 6.349, 24.461], [0.586, 0.187, 14.339], [3.412, 0.115, 14.809], [10.095, 3.92, 12.167], [0.167, 2.014, 18.254], [6.146, 3.166, 15.351], [0.068, 4.612, 16.46], [3.741, 3.277, 13.933], [7.032, 0.29, 18.385], [9.313, 4.471, 13.385], [5.546, 2.687, 13.937], [1.353, 4.128, 12.525], [5.078, 9.682, 15.52], [4.369, 9.138, 19.722], [7.668, 4.284, 16.731], [9.429, 9.976, 14.566], [9.001, 5.369, 17.477], [1.929, 9.97, 15.184], [9.165, 3.768, 15.722], [4.566, 6.248, 20.24], [10.233, 9.834, 19.103], [2.364, 1.113, 19.06], [9.324, 4.908, 10.838], [0.605, 5.968, 15.11], [1.375, 3.467, 16.282], [6.59, 4.592, 18.625], [9.98, 2.113, 12.27], [1.578, 6.838, 14.074]]}, "run_times": ["melt and quench of 2 cells with the learned potential PET-MAD, 64 runs (171 atoms): 2,806 to 5,474 s each on 4 vCPUs (AMD EPYC, Intel Xeon).", "r²SCAN relaxation, 127 runs (171 atoms): 115 to 875 s each on 16 vCPUs (AMD EPYC, Intel Xeon).", "HSE06 single point, 4 runs (171 atoms): 516 to 1,240 s each on 16 vCPUs (AMD EPYC, Intel Xeon)."]}